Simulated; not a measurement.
{"formula": "Ra3TiO5", "space_group": "I4/mcm", "property": "electric field gradients and quadrupole couplings", "method": {"name": "r²SCAN", "program": "dft", "known_error": "In our tests on 74 crystals, 83 quadrupole couplings of various elements lay typically 10% from the measured ones, and within 25% four times in five, though small ones can be far off."}, "notes": ["The gradients are for atoms at rest. Vzz is the tensor's principal value of largest size. A coupling is the size of eQVzz/h, for the isotope's tabulated quadrupole moment Q (Stone, IAEA, INDC(NDS)-0833, 2021). A site's number counts its element's sites in the structure's order.", "We haven't compared a gradient at Ra1 and Ra2 with measurement, so the known error doesn't cover it.", "The values leave out spin–orbit coupling.", "The remaining notes are on the crystal's structure and ground state.", "Nearly all the compounds of Ra from which the hull is built are copies of like elements' compounds, so a missing competing phase is likelier than usual.", "In a wide-gap oxide of Ti, V, Nb, Ta, Mo or W, the gap in r²SCAN is typically 0 to 15% below the measured edge of absorption, by our tests."], "values": {"sites": {"Ra1": {"Vzz_1e21_V_per_m2": -12.2, "asymmetry": 0.0}, "Ra2": {"Vzz_1e21_V_per_m2": -29.8, "asymmetry": 0.03}, "Ti": {"Vzz_1e21_V_per_m2": -2.06, "asymmetry": 0.0, "Vzz_axis": "along c", "isotope": "49Ti", "quadrupole_coupling_size_MHz": 12.3, "highest_NQR_line_MHz": 2.63}, "O1": {"Vzz_1e21_V_per_m2": 2.5, "asymmetry": 0.0, "isotope": "17O", "quadrupole_coupling_size_MHz": 1.55, "highest_NQR_line_MHz": 0.465}, "O2": {"Vzz_1e21_V_per_m2": -1.28, "asymmetry": 0.72, "isotope": "17O", "quadrupole_coupling_size_MHz": 0.793, "highest_NQR_line_MHz": 0.22}}}, "structure": {"cell": {"a": 7.548, "c": 12.074}, "sites": [["Ra", "4a", 0, 0, 0.25], ["Ra", "8h", 0.1813, 0.6813, 0], ["Ti", "4b", 0, 0.5, 0.25], ["O", "4c", 0, 0, 0], ["O", "16l", 0.1357, 0.6357, 0.3409]], "relaxed_in": "r²SCAN", "starting_structure": "a guess, made by putting other elements into another crystal's structure, with its cell estimated from like compounds, by learned potentials and a fit to DFT's volumes"}, "ground_state": {"method": "r²SCAN", "program": "dft", "energy_above_hull_meV_per_atom": 0, "magnetic_order": "none"}, "run_times": {"this_property": ["r²SCAN single point with electric field gradients (18 atoms, 5×5×5 k-mesh): 33 s on 4 vCPUs (Intel Xeon)."]}}